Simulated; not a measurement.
{"formula": "Rb2NbI4Cl2", "space_group": "C2/m", "property": "Bader charges", "method": {"name": "r²SCAN+rVV10, with Bader's analysis of the density", "program": "our DFT code", "known_error": "In our tests on over 100 crystals, our DFT code's and VASP's mean charges of an element differed by 0.01 e in the median, and by about 0.3 e at most, in perchlorates, where our DFT code's match a calculation with all the electrons."}, "notes": ["A Bader charge is not an oxidation state: in a salt it's usually smaller, and in an alloy it also counts how the atoms share the space.", "Our own script averages the atoms' charges, and gives any maximum of the density on a bond between two like atoms of a non-metal or metalloid to those atoms.", "The values leave out spin–orbit coupling.", "The remaining notes are on the crystal's structure and ground state.", "Without a U, the gap in r²SCAN+rVV10 of a compound with moments on an open d shell can be several times too narrow.", "r²SCAN+rVV10 can choose the wrong magnetic order, or give one to a crystal that really has none."], "structure": {"cell": {"a": 12.59, "b": 8.137, "c": 6.349, "beta": 97.09}, "sites": [["Rb", "4i", 0.3464, 0, 0.7102], ["Nb", "2a", 0, 0, 0], ["I", "8j", 0.1048, 0.2486, 0.7888], ["Cl", "4i", 0.1431, 0, 0.2772]], "relaxed_in": "r²SCAN+rVV10", "starting_structure": "a calculated one from the Alexandria database"}, "values": {"mean_charges_e": {"Rb": 0.85, "Nb": 1.87, "I": -0.58, "Cl": -0.63}, "mean_basin_volumes_Å3": {"Rb": 29.3, "Nb": 14.2, "I": 46.8, "Cl": 31.3}}, "ground_state": {"method": "r²SCAN+rVV10", "program": "our DFT code", "energy_above_hull_meV_per_atom": 9, "magnetic_order": "antiferromagnetic"}, "run_times": {"this_property": ["Our DFT code, r²SCAN+rVV10 single point with Bader charges (18 atoms, 72 k-points, spin-polarised): 93 s on 16 vCPUs (Intel Xeon)."]}}